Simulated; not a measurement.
{"formula": "Cs3MoBr7", "space_group": "Cm", "property": "magnetic ordering temperature, exchange couplings and magnons", "method": {"name": "r²SCAN+U+rVV10 (U = 2.7 eV on Mo) fit to collinear orders' energies, with a classical Monte Carlo", "program": "The DFT code and UppASD 6.0.2", "known_error": "On oxides and fluorides with a U it was mostly too low, and came within a quarter of the measured ordering temperature for 7 of 9 in our first test but only 1 of 11 in a second, where it gave 0.1 to 2 times the measured one, and it was far too high for a ferromagnetic iodide."}, "notes": ["These values belong to the calculated collinear order, which may well not be the real one, and another order would have others.", "The couplings are from the energies of collinear orders, with the relaxed crystal held. 10 runs were made, in cells of up to 22 atoms. The k-meshes have 24 points.", "The Curie–Weiss temperature is much rougher than an ordering temperature, and can have the wrong sign where couplings compete.", "A coupling's neighbours are the number of such pairs that an atom of its first site has, on average.", "With the same couplings, quantum spins S would have mean-field and Curie–Weiss temperatures (S + 1)/S times as large as these classical ones.", "With a U the couplings and magnons may still be too strong. Classical spins order too low, which can hide that in the temperature.", "The remaining notes are on the crystal's structure and ground state.", "r²SCAN+U+rVV10 can choose the wrong magnetic order, or give one to a crystal that really has none."], "caution": "Some of these results are doubtful; see the notes after them.", "structure": {"cell": {"a": 9.44, "b": 10.432, "c": 9.186, "beta": 109.4}, "sites": [["Cs", "2a", 0, 0, 0], ["Cs", "4b", 0.091, 0.2594, 0.5206], ["Mo", "2a", 0.5007, 0, 0.0415], ["Br", "2a", 0.3813, 0, 0.2644], ["Br", "2a", 0.603, 0, 0.8134], ["Br", "2a", 0.885, 0, 0.5912], ["Br", "4b", 0.189, 0.3298, 0.1833], ["Br", "4b", 0.3152, 0.1721, 0.9006]], "relaxed_in": "r²SCAN+U+rVV10 (U = 2.7 eV on Mo)", "starting_structure": "a calculated one from the Alexandria database"}, "values": {"curie_temperature_K": 11, "mean_field_temperature_K": 27, "curie_weiss_temperature_K": 27, "model_keeps_the_order": true, "magnon_bandwidth_meV": 14, "mean_spins_with_what_they_induce_μB": {"Mo": 2.0}, "chief_couplings": [{"pair": "Mo–Mo", "distance_Å": 7.03, "neighbours": 4, "J_meV": 1.74}]}, "ground_state": {"method": "r²SCAN+U+rVV10", "program": "dft", "energy_above_hull_meV_per_atom": 95, "magnetic_order": "ferromagnetic", "kind_of_order_is_decided_in_this_method": false}, "notes_on_the_results": {"notes": ["They are fitted to E = −Σ J e·e over pairs of unit vectors, so a positive J favours parallel spins. There are 2 couplings, out to 9.2 Å, which take in those of longer bonds. Of the couplings, 1 is too small to tell from none, and taken as none. The fit misses the energies by 0.09 meV per spin, where those energies span 7.1 meV per spin. So large a misfit could hide weak couplings that matter, so the results are rough.", "All of one atom's couplings add up to: Mo +6.98 meV.", "In the model this order is stable against every small turn, so no spiral, canting or other order lies lower.", "In one direction its order has next to no stiffness, since its layers or chains are hardly coupled or since couplings cancel, and a lone layer or chain of such spins never quite orders. So the Monte Carlo's figure is only an estimate: the temperature at which the order spreads across the finite sample that was simulated, or across one of its layers. Whether and where the real crystal orders would depend on its anisotropy and on quantum fluctuations, which are left out.", "The magnons are from linear spin-wave theory without anisotropy, and some spins twist almost freely, at least in one direction, so no stiffness is given for the long waves.", "The remaining notes are on the crystal's structure and ground state.", "The magnetic order is undecided, since the lowest states are too close to rank with confidence.", "The gap in r²SCAN+U+rVV10 may be too narrow, but a U on Mo or W can also open a gap in a crystal that is really a metal."]}, "run_times": {"this_property": ["r²SCAN+U+rVV10 single point, 10 runs (22 atoms, 24 k-points, spin-polarised): 11 to 42 s each on 16 vCPUs, summing to 4.0 min.", "UppASD, classical Heisenberg Monte Carlo temperature scan with the model's ground state and spin waves (1 spin and 2 couplings per cell, supercells of some thousands of spins): 45 s on 16 vCPUs (AMD EPYC).", "Together these used 76 vCPU-minutes."]}}